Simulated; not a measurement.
{"reaction": "Te(CF3)Cl → TeCl + CF3", "what": "Loss of CF3 from chloro(trifluoromethyl)tellurium as a radical, in the gas", "ligands": {"CF3": "trifluoromethyl"}, "about": "Each species is calculated as one uncharged molecule in vacuum, in its lowest form found, whatever its form in a real solid, liquid or vapour. Molecules are chosen to fill series, and some have never been made.", "series": ["Loss of CF3 from M(CF3)Cl as a radical, in the gas", "Loss of X from TeClX as a radical, in the gas", "Loss of CF3 from Te(CF3)Z as a radical, in the gas"], "method": {"program": "The DFT code, in Gaussian basis sets, with all electrons and scalar relativity (X2C).", "structures": "Shapes, conformers and spins were searched with the learned potential OrbMol-v2. The lowest few of each spin were then relaxed in PBE0-D3(BJ), which also gave the harmonic vibrations. That used x2c-TZVPPall on C and H, and the energies' basis on other atoms.", "energies": "Single points on those structures, each with a search for lower electronic states, in x2c-TZVPPall (quadruple zeta from K on) with added diffuse functions, and with no counterpoise correction. Open shells are unrestricted, and so is a singlet where that lowers it. Each species has the spin that is lowest in ωB97M-V, which is the main method. ωB97M(2) is a double hybrid.", "CCSD(T)": "On restricted Hartree–Fock orbitals, in x2c-TZVPPall, plus MP2's change on going to x2c-QZVPPall with added diffuse functions. Hf to Hg instead have cc-pwCVTZ-PP and cc-pwCVQZ-PP, with core potentials. The valence is correlated, with any shells just under it, and the rest is frozen. It isn't extrapolated to a complete basis.", "thermal_terms": "An ideal gas at 1 bar, of rigid rotors with PBE0-D3(BJ)'s unscaled harmonic vibrations. The entropy of modes under about 100 cm⁻¹ is damped by Grimme's formula. Only one conformer counts, so entropies and free energies of floppy molecules are rough. All the methods share these terms, and the spin–orbit shift.", "charges_and_bond_orders": "Intrinsic charges and spin populations come from the DFT code's own form of intrinsic atomic orbitals, and bond orders are Wiberg–Mayer indices in similar orbitals.", "spin_orbit_coupling": "Its shift is that of self-consistent two-component PBE0, in a triple-zeta basis with spin–orbit core potentials on heavy atoms. A light degenerate radical has its first-order lowering instead, and a free F, Cl or Br atom has its hydride's shift plus that lowering (an atom's from the DFT code's built-in PBE atom)."}, "check_against_measurements": "On 36 measured main-group bond enthalpies (nearly all to H, halogens or alkyls, and none of them to Ga or In), ωB97M-V is off by a mean of 10 kJ/mol (3.1%), and passes the marks that were set beforehand. Its changes between like molecules are 18% off, and 40 of the 40 clear ones have the right sign. The other methods' mean errors are PBE0-D3(BJ) 4.7% on 39, r²SCAN-D4 5.4% on 39, ωB97M(2) 3.3%, CCSD(T) 3.3% on 38. Cases that the two ωB97M functionals were probably fitted to don't count for those.", "check_of_the_search": "Of 139 random reactions that were searched again, with 2.5 times the effort and other random starts, 0 of 263 species and 2 of 32 saddles came out over 4 kJ/mol lower. The largest fall in a barrier was 41 kJ/mol (13%). The reaction enthalpies moved by a mean of 0.1 kJ/mol (0.04%). That leaves out 1 whose repeat hadn't ended.", "doubts": ["TeCl has a degenerate ground state, whose spin–orbit lowering (about 22 kJ/mol to first order) is treated only roughly, and may be missed in part or wholly. Every method shares that error."], "products_less_reactants": {"enthalpy_at_298_K_kJ_per_mol": {"ωB97M-V": 201.7, "PBE0-D3(BJ)": 190.6, "r²SCAN-D4": 185.9, "ωB97M(2)": 204.8, "CCSD(T)": 201.8}, "agreement": "The 5 values agree on its sign. They span 19 kJ/mol, or 9% of ωB97M-V's.", "its_parts_kJ_per_mol": {"ωB97M-V electronic energy": 230.9, "spin–orbit shift": -25.4, "PBE0-D3(BJ) zero-point energy": -4.6, "heating to 298 K": 0.7}, "PBE0-D3(BJ)_entropy_at_298_K_J_per_mol_K": 157, "ωB97M-V_Gibbs_energy_at_1_bar_kJ_per_mol": {"298 K": 155, "500 K": 122, "700 K": 90}, "D3(BJ)_dispersion's_part_of_PBE0's_value_kJ_per_mol": 7.3}, "the_broken_bond_in_PBE0-D3(BJ)": {"ligand": "CF3", "distances_Å": {"Te–C": 2.179}, "bond_order": 0.88, "relaxed_force_constant_N_per_m": 198, "ligand's_intrinsic_charge_e": -0.16, "ligand's_Bader_charge_e": -0.3, "electronic_energy_to_part_the_unrelaxed_fragments_kJ_per_mol": 229, "their_relaxation_afterwards_kJ_per_mol": {"the rest": 0, "the ligand": -10}}, "ceilings_on_the_rate": {"method": "A rough ceiling, as no path was searched: the equilibrium constant, times the rate at which the two products would rejoin if every collision of hard spheres 5 Å across did so, and at most kT/h. A barrier to rejoining, a change of spin or the need to line up makes the real rate lower, perhaps by powers of ten. It's the forward rate alone, in the high-pressure limit, so a small molecule at a reactor's pressure can be far slower, and a surface far faster. The rates aren't checked against measurements, and an error of 10 kJ/mol changes one 8-fold at 300 °C. The methods share their entropies, whose error can be tenfold too, and isn't in the spread.", "200 °C": {"log10_of_the_rate_per_s": {"ωB97M-V": -4.2, "PBE0-D3(BJ)": -3.0, "r²SCAN-D4": -2.5, "ωB97M(2)": -4.6, "CCSD(T)": -4.2}, "spread_across_methods_in_powers_of_ten": 2.1, "in_ωB97M-V": {"set_by": "the products' parting", "ΔH_kJ_per_mol": 200, "log10_of_the_prefactor_of_exp(−ΔH/RT)_per_s": 17.8}}, "300 °C": {"log10_of_the_rate_per_s": {"ωB97M-V": -0.4, "PBE0-D3(BJ)": 0.7, "r²SCAN-D4": 1.1, "ωB97M(2)": -0.6, "CCSD(T)": -0.4}, "spread_across_methods_in_powers_of_ten": 1.7, "in_ωB97M-V": {"set_by": "the products' parting", "ΔH_kJ_per_mol": 199, "log10_of_the_prefactor_of_exp(−ΔH/RT)_per_s": 17.7}}, "400 °C": {"log10_of_the_rate_per_s": {"ωB97M-V": 2.3, "PBE0-D3(BJ)": 3.2, "r²SCAN-D4": 3.6, "ωB97M(2)": 2.1, "CCSD(T)": 2.3}, "spread_across_methods_in_powers_of_ten": 1.5, "in_ωB97M-V": {"set_by": "the products' parting", "ΔH_kJ_per_mol": 197, "log10_of_the_prefactor_of_exp(−ΔH/RT)_per_s": 17.7}}}, "species": [{"species": "Te(CF3)Cl", "name": "chloro(trifluoromethyl)tellurium", "formula": "CClF3Te", "spin": "singlet", "starts_relaxed": {"by the learned potential": 24, "by DFT, until clearly higher": 4}, "in_PBE0-D3(BJ)": {"bonds_to_the_centre": [{"ligand": "CF3", "count": 1, "distances_Å": {"Te–C": 2.179}, "bond_order": 0.88, "relaxed_force_constant_N_per_m": 198, "ligand's_intrinsic_charge_e": -0.16}, {"ligand": "Cl", "count": 1, "distances_Å": {"Te–Cl": 2.319}, "bond_order": 0.91, "relaxed_force_constant_N_per_m": 248, "ligand's_intrinsic_charge_e": -0.3}], "angles_degrees": {"C–Te–Cl": [95]}, "centre's_charge_e": {"intrinsic": 0.46, "Bader": 0.74}, "dipole_moment_D": 1.72, "highest_filled_level_eV": -7.0, "orbital_gap_eV": 4.17, "zero_point_energy_kJ_per_mol": 39.3, "entropy_at_298_K_J_per_mol_K": 361, "strongest_harmonic_infrared_bands_[cm⁻¹,km/mol]": [[390, 24], [744, 21], [1106, 460], [1175, 209], [1190, 212]], "atoms_Å": "Te 0.000 0.000 0.000; F -0.502 -0.603 -2.854; C -0.200 0.461 -2.120; F -1.203 1.343 -2.223; F 0.893 1.011 -2.635; Cl 1.767 -1.472 -0.297"}}, {"species": "TeCl", "name": "tellurium monochloride", "formula": "ClTe", "spin": "doublet", "⟨S²⟩_in_ωB97M-V": 0.753, "starts_relaxed": {"by the learned potential": 8, "by DFT, until clearly higher": 1}, "in_PBE0-D3(BJ)": {"bonds_to_the_centre": [{"ligand": "Cl", "count": 1, "distances_Å": {"Te–Cl": 2.31}, "bond_order": 1.04, "relaxed_force_constant_N_per_m": 254, "ligand's_intrinsic_charge_e": -0.27}], "centre's_charge_e": {"intrinsic": 0.27, "Bader": 0.44}, "centre's_intrinsic_spin_population": 0.92, "dipole_moment_D": 1.35, "highest_filled_level_eV": -6.43, "orbital_gap_eV": 2.1, "zero_point_energy_kJ_per_mol": 2.4, "entropy_at_298_K_J_per_mol_K": 253, "strongest_harmonic_infrared_bands_[cm⁻¹,km/mol]": [[394, 27]], "atoms_Å": "Te 0.000 0.000 0.000; Cl -0.025 -2.109 0.943"}}, {"species": "CF3", "name": "trifluoromethyl radical", "formula": "CF3", "smiles": "F[C](F)F", "spin": "doublet", "⟨S²⟩_in_ωB97M-V": 0.752}], "run_times": ["search over shapes, conformers and spins, with the learned potential OrbMol-v2, 3 runs (2 to 6 atoms): 8 to 29 s each on 4 vCPUs (AMD EPYC).", "PBE0-D3(BJ) relaxations and vibrations, in the DFT code, 3 runs (2 to 6 atoms): 25 to 303 s each on 4 vCPUs (AMD EPYC).", "single points in four functionals, with PBE0's charges and bond orders, in the DFT code, 3 runs (2 to 6 atoms): 10 to 104 s each on 4 vCPUs (AMD EPYC).", "PBE0 single points without and with spin–orbit coupling, in the DFT code, 3 runs (2 to 6 atoms): 5 to 13 s each on 4 vCPUs (AMD EPYC).", "CCSD(T) in a triple-zeta basis, and MP2 in a quadruple-zeta one, in the DFT code (6 atoms): 51 s on 8 vCPUs (AMD EPYC).", "CCSD(T) in a triple-zeta basis, and MP2 in a quadruple-zeta one, in the DFT code, 2 runs (2 to 4 atoms): 16 to 17 s each on 4 vCPUs (AMD EPYC).", "PBE0-D3(BJ) single points of the two unrelaxed fragments, in the DFT code (2 atoms): 8 s on 4 vCPUs (AMD EPYC)."]}